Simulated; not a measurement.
{"series": "Al(CH3)3I* + TiI3* → Al(CH3)2I* + Ti(CH3)I3*, on the clean faces of conductors", "what_changes": "the face", "about": "These values are gathered from the members' own records, and the series may have further members that aren't given here. A pair of members is compared in the methods that have both. The methods disagree on it if two put it in opposite orders, each by more than any stated margin, and it's otherwise too close to tell if one is within that margin. Signs are counted likewise. A percentage is null where the mean size is within the margin. Agreement between methods doesn't show that they're right.", "quantities": [{"quantity": "the barrier, as the rise from the reactants to the highest of them, the top and the products, in eV", "methods_and_checks": ["Plane-wave PAW DFT. rev-vdW-DF2 made the structures and vibrations, from starts that learned potentials proposed, and r²SCAN+rVV10, optB88-vdW and RPBE are single points on those structures. optB88-vdW is close kin to rev-vdW-DF2, so their agreement shows little, and RPBE has no dispersion, so it binds large fragments too weakly. A star marks what is adsorbed. Each fragment is alone in its cell on a clean face, where a film that grows is crowded and rough. Energies are electronic, with no zero-point energy unless they say so. Against 15 barriers of small molecules on Ru, Rh, Ir and NiAl, derived from measurements (three are those of functionals that match molecular beams, one of them RPBE), the mean absolute error was 0.41 eV (46% of the mean size) in rev-vdW-DF2, 0.50 (55%) in r²SCAN+rVV10, 0.35 (39%) in optB88-vdW and 0.16 (18%) in RPBE. On average rev-vdW-DF2 put the 7 from the gas 0.56 eV (77%) too low, the 5 splittings on the surface 0.29 eV (31%) too low and the 3 recombinations 0.28 eV (22%) too high. In rev-vdW-DF2, 29 differences between them of over 0.2 eV (0.87 on average) were 58% off, and 86% had the right sign. So rev-vdW-DF2 missed our pass mark (0.2 eV and 25%, with differences under 50% off and 85% right in sign). RPBE met it. Trends between faces are barely tested. No measured case had a halogen, a precursor or a large ligand, or was on Mo or a silicide. In all 26 whole reactions that were checked against tabulated enthalpies (of metal halides, carbonyls and RuO₄), all four methods put the way from the gaseous precursor to the film too far uphill, by a mean 1.6 to 1.9 eV a molecule (47% to 57% of the mean size). Their spread doesn't show this error, and how it's shared among the steps is unknown."], "members": [{"member": "Al₃Ti(110)", "note": "On the lowest proposed path DFT couldn't converge this step's saddle, so the barrier is only an estimate, which may be too high or too low. Ti(CH3)I3* has a moment in r²SCAN+rVV10 that differs from rev-vdW-DF2's by over 2 μB, so that energy may include the slab's own magnetism. The top has a moment in r²SCAN+rVV10 that differs from rev-vdW-DF2's by over 2 μB, so that energy may include the slab's own magnetism.", "r²SCAN+rVV10": 0.45, "optB88-vdW": 0.48, "RPBE": 0.76}, {"member": "γ-TiAl(110)", "note": "The minimum just before the top, with the reactants side by side, lies 0.12 eV below them apart, so the barrier from there is that much higher.", "rev-vdW-DF2": 0.13, "r²SCAN+rVV10": 0.14, "optB88-vdW": 0.1, "RPBE": 0.44}]}]}